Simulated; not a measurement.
{"formula": "Zr2AuN", "space_group": "Cmcm", "property": "plasma frequency and Fermi velocity", "method": {"name": "r²SCAN", "program": "The DFT code and BoltzTraP2 26.3.1", "known_error": "In our tests on 28 metals, its plasma frequencies missed the measured ones by 13% in the median and were mostly too high, most of all in the magnets Fe and FeSn, at 1.7 and 2.6 times the measured."}, "notes": ["BoltzTraP2 interpolated the bands from 5015 irreducible k-points. The sums over the Fermi surface are at 300 K, without spin–orbit coupling. The plasma frequency is Drude's, unscreened. All electrons are taken to have one mean free path λ, which isn't calculated. Correlations that make electrons heavier are left out."], "values": {"plasma_frequency_eV": 3.21, "rms_fermi_velocity_1e5_m_per_s": 5.02, "resistivity_times_mean_free_path_1e-16_ohm_m2": 25.0, "lowest_plasma_frequency_eV": 2.59, "highest_plasma_frequency_eV": 3.83, "resistivity_times_mean_free_path_along_best_axis_1e-16_ohm_m2": 18.3, "resistivity_times_mean_free_path_along_worst_axis_1e-16_ohm_m2": 43.7}, "structure": {"cell": {"a": 3.259, "b": 17.184, "c": 4.579}, "sites": [["Zr", "4c", 0, 0.1061, 0.25], ["Zr", "4c", 0, 0.2876, 0.25], ["Au", "4c", 0, 0.4543, 0.25], ["N", "4c", 0, 0.697, 0.25]], "relaxed_in": "r²SCAN", "starting_structure": "a calculated one from the Alexandria database"}, "ground_state": {"method": "r²SCAN", "program": "dft", "energy_above_hull_meV_per_atom": 0, "magnetic_order": "none"}, "notes_on_the_results": {"notes": ["The plasma frequency is 3.83 eV along a, 3.10 along c and 2.59 along b, with a root mean square of 3.21. On their own k-mesh, these sums have 0.25 states per eV and atom at the Fermi level.", "The resistivity times λ is 18.3 × 10⁻¹⁶ Ω m² along a, 23.5 along c and 43.7 along b, with a harmonic mean of 25.0."]}, "run_times": {"this_property": ["r²SCAN single point with band energies (8 atoms, 384 k-points, bands at 108 k-points): 19 s on 4 vCPUs (AMD EPYC).", "r²SCAN single point with band energies, 10 runs (8 atoms, 384 k-points): from 10 s (bands at 292 k-points) to 23 s (bands at 1,850 k-points) on 16 vCPUs (AMD EPYC), summing to 2.5 min.", "BoltzTraP2, band interpolation and Boltzmann transport, 4 runs (8 atoms, 4 bands): from 4 s (108 irreducible k-points) to 17 s (1,850 irreducible k-points) on 4 vCPUs, summing to 31 s.", "BoltzTraP2, band interpolation and Boltzmann transport (8 atoms, 4 bands, 5,015 irreducible k-points): 99 s on 32 vCPUs (AMD EPYC).", "Together these used 96 vCPU-minutes."]}}